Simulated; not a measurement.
{"formula": "Ti6SnSb", "space_group": "Pm-3", "property": "Mössbauer parameters", "of": {"nucleus": "119Sn"}, "method": {"name": "r²SCAN", "program": "dft", "known_error": "In our tests its isomer shifts missed 27 measured ones by 0.12 mm/s on average, and its splittings were typically a quarter off, and too large for tin(II)."}, "notes": ["The parameters are for atoms at rest. Velocities are for the γ ray of 23.87 keV.", "The hyperfine field rests on the calculated magnetic order, leaves out its orbital and dipolar parts, and isn't given as a value. At Sb in Pd₂MnSb it was 15% too large (Phys. Rev. C 13, OSTI 7362589).", "The isomer shift is against CaSnO₃ or SnO₂, from the density at the nucleus by a straight line that is fitted to the measured shifts of 27 sites. How well it ranks similar crystals hasn't been tested.", "The values leave out spin–orbit coupling.", "The remaining notes are on the crystal's structure and ground state.", "r²SCAN can give a metal moments that are too large, or that the real one lacks, and can choose the wrong order."], "structure": {"cell": {"a": 5.25}, "sites": [["Ti", "6f", 0.2489, 0, 0.5], ["Sn", "1a", 0, 0, 0], ["Sb", "1b", 0.5, 0.5, 0.5]], "relaxed_in": "r²SCAN", "starting_structure": "a calculated one from the Open Quantum Materials Database"}, "values": {"sites": {"Sn": {"isomer_shift_mm_per_s": 1.46, "quadrupole_splitting_mm_per_s": 0, "contact_hyperfine_field_T": null}}}, "ground_state": {"method": "r²SCAN", "program": "dft", "energy_above_hull_meV_per_atom": 4, "magnetic_order": "ferromagnetic"}, "notes_on_the_results": {"notes": ["At Sn the calculation gives a contact hyperfine field of −40.1 T, counted as positive along the crystal's net spin moment.", "By Löwdin's projections, Sn's valence shell holds 1.35 s and 3.51 p electrons. These counts move charge from anions to cations, so they compare only between sites with like neighbours, and to about 0.03 electron. In a few test crystals an s electron was worth about +3.6 mm/s of shift, and a p electron −0.4."]}, "run_times": {"this_property": ["r²SCAN single point with electric field gradients, 2 runs (8 atoms, spin-polarised): 38 s (1,372 k-points) and 61 s (2,662 k-points) on 16 vCPUs (AMD EPYC).", "r²SCAN single point (8 atoms, 864 k-points, spin-polarised): 52 s on 4 vCPUs (AMD EPYC).", "Together these used 30 vCPU-minutes."]}}